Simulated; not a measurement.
{"film": "NiSi", "face": "NiSi(010)", "precursor": "Ni(CO)4", "co_reactants": ["SiH4"], "about": "A calculated cycle of thermal atomic layer deposition (ALD), in growth on one face of the film itself, so it says nothing of nucleation on another material. Its values are calculated, and use a measurement only where they say so. The precursor and the process may never have been tried, and volatility wasn't calculated. * marks an adsorbed species, (g) a gas and (s) a solid. Formulas show which atoms are joined, and no multiple bonds.", "caveat": "In rev-vdW-DF2's tests of this slab with Cl, CO and an adatom, a finer k-mesh than the energies' moved an energy of adsorption by up to 0.01 eV (0.9%), a wider cell (where the site was the same) by 0.05 eV (3.9%), and more held layers by 0.03 eV (2.3%), where the percentages are of those energies' mean size. Large adsorbates in the wide cell also shift the top atoms sideways, by up to 0.5 Å, which those tests don't cover. ", "series": ["Thermal ALD on NiSi(010) with SiH4, in which the metal's precursor changes", "Thermal ALD on NiSi(010) from Ni(CO)4, in which the co-reactant changes", "Thermal ALD from Ni(CO)4 and SiH4, in which the film or its face changes"], "conditions": "Ni(CO)4 at 10 Pa for 2 s, then SiH4 at 100 Pa for 10 s, each followed by 5 s in vacuum.", "method": {"slab": "The slab was cut from the crystal at rev-vdW-DF2's lattice (a = 5.156, b = 3.364, c = 5.600 Å), and is 6.7 Å thick, with its lowest 40% of atoms held and Ni and Si outermost. In rev-vdW-DF2 its surface energy is 16% above that of the lowest face that was tried, (111), at chemical potentials midway between those of the film's equilibria with its two neighbouring solids.", "dft": "Plane-wave PAW DFT in our DFT code. Each adsorbed fragment and each step was calculated alone on a slab about 11 to 14 Å wide. Learned potentials proposed poses and paths, and rev-vdW-DF2 gave the structures and the adsorbates' harmonic vibrations. r²SCAN+rVV10, optB88-vdW and RPBE are single points on those. optB88-vdW is close kin to rev-vdW-DF2, so their agreement shows little. RPBE has no dispersion, and can leave a molecule unbound on those structures, which acts as a false barrier to its landing, so its kinetics means little for bulky precursors.", "network": "The steps were listed by rule: the loss of each ligand, the scissions of small fragments, chosen transfers of H and of ligands, and the ways to volatile products. A step outside that list may be faster. A metal complex or silane that any of our cycles doses is taken only in the pose in which it lands, even where a step makes it on the face. Some have a form that is lower by 0.2 to about 2 eV, so such a step can be far too slow. No step here joins C* to C2*, which can matter. ", "rates": "Harmonic transition-state theory, on the adsorbates' own modes less a saddle's lowest, with those under 50 cm⁻¹ raised to that, and ideal gases with their full entropy. There's no tunnelling, and equivalent paths count once. Diffusion and a molecule's landing in its adsorbed state are assumed to have no barrier. An atom joins or leaves a solid, with no barrier, as a bare adatom. On a flat face a lone one usually lies well above the solid, so the last ligand may leave more easily at a real step or island. A metal atom can also do so with one of the face's O, as at a kink, and in a further run with one halogen. Either can give etching, which may or may not be real. Where DFT's layers of a compound film's own elements, or of Al or Zn, gather into islands, atoms also pass straight between those and the solids, which can speed etching as well as growth, though a step's values are a lone adatom's. Other atoms first have to leave theirs.", "simulation": "Our own mean-field rate equations, with 15 sites a nm² and nothing fitted to measurements, ran from the clean face for up to 100 cycles. Residues can go on building up for thousands, so even a growth that isn't marked as still changing may later fall, or stop. By-products never return, one with a metal, Si or B but no C or H leaves no faster than its vapour pressure in that functional allows (where it isn't also a reactant, and the calculated solids and 100 Pa of O2 can make it up; RPBE's is often many powers of ten above the others', and can give false etching), and the face keeps its structure. In a cycle, residues stay on top and block the face, and a solid that their chemical potentials favour is only noted. The precursor was also run by itself, on the steps that all its cycles on this face share, and once more with its metal's carbides, nitrides, oxides and phosphides free to grow and one atomic layer of the film within reach. Any carbon of its own can also become graphite, with no barrier, in a third such run, and in no other. In those three its own O, and its N except on a nitride, are crowded as its other fragments are. No other solid has a surface of its own, so the model can miss the growth of an oxide that ends a real window. The cycles ended sooner only where they repeated exactly, or were very slow to integrate. Any others are marked as still changing if their deposit varied by over 5% plus 0.005 atoms a nm² in the last 30, unless they swing. A swing's mean can depend on the time steps. The metal and each calculated compound of the film's two elements can grow, with no barrier to nucleation or to mixing, though a bare metal atom reaches a compound only through its pure solid, and one atomic layer of the earlier film can react in each cycle, or in the whole of a reactant's run by itself. Many windows rest on that depth. Si or B that nothing takes up stays adsorbed, so its dose limits itself by assumption. Bare foreign adatoms that are under 1e-20 a site name no solid, unless the face also holds islands of them, or bare carbon chains.", "crowding": "A fragment's binding weakens as in DFT's layers of it, or of one with the same two or more atoms other than H, and steeply beyond the densest, which a small cell can make too sharp for a large ligand. Any other, and NH3, is raised by the layer's spreading pressure times its van der Waals footprint, and if it's volatile by at most its binding. Any attraction in DFT's layers is left out, unless single atoms gather into islands. A gas with a calculated vapour pressure counts as volatile above 1e-4 Pa, a sharp switch that can itself start or stop the growth. Only this cycle's own layers lend their curves, so another cycle on this face may crowd the same fragment differently. A molecule that may lie on top of the layer takes almost no room, so one that evaporates slowly can pile up past a layer. A metal complex's saddle is raised as its reactants are, and any other by the mean of its two sides. There are no hydrogen bonds between unlike species, so NH3 and H2O are hindered too much. In 5678 of our rev-vdW-DF2 calculations of a fragment or a saddle in a layer of another, made after this rule was chosen, the mean rise was 0.52 eV, and 0.80 eV by this rule, whose mean error was 0.50 eV (77% of the rises' mean size). 40% of those layers were of O, CO, Cl or F, and 75% on pure metals. A full layer can jam, since a step's products need their whole size in it, which can give a false lack of growth. Growth can be very sensitive to those sizes: making one residue 7% smaller cut one cycle's a hundredfold, and giving fragments that differ only in H their own sizes, in place of one, moved some onsets by over 200 K, in several functionals alike. The model also assumes that H crowds only H, that bare metal atoms crowd only each other, that a co-reactant's own O, N, halogen, Si, B, Al or Zn species crowd only each other (but for O beside a halide or oxide precursor), and that all the rest crowd each other. In DFT's layers those groups do crowd each other. The assumption stands in for a real layer's defects and for reactions on top of it, so the groups' amounts can add up to more than a real face holds. One further run has a single group."}, "checks_against_measurements": ["This model missed our pass mark against published processes (70% of each outcome right, and temperatures within 50 K, better than guessing their median and 75% in order). So did an earlier version, whose cases guided its changes. It ran at its own doses, on flat faces, and is fitted to no case, but wasn't built blind to any. Growth counted, self-limited or not, at any temperature that the paper tried, unless one foreign solid stayed favoured. The figures are rev-vdW-DF2's. Its new cases are too few for a pass. Of 6 processes that grew the metal, it grew it in 3, but all of those are just old cases with one more dose. In 6 that grew an oxide or a nitride, it grew no metal, but nothing else either. For 7 precursors, its temperatures of decomposition were a mean 219 K from the published ones (42% of the absolute temperature; +162 K with its sign), or 120 K (23%; +40 K) if their carbon can become graphite, against 85 K for guessing their median. Many of the published ones are only upper bounds, and one is disputed. On the old cases, which are no test of the changes, it grew the metal in 19 of the 24 that did (RPBE in 4, and rev-vdW-DF2 in 2 if every adsorbate crowds every other), and wrongly in 3 of the 11 that didn't. It was off by 78 K (16%; +58 K) in 18 lowest reported temperatures of growth, against 47 K for guessing, and by 267 K (50%; +255 K) in 8 of decomposition, or 126 K (24%; +37 K) with graphite, against 86 K. Temperatures outside 50 to 650 °C count as those ends, and without graphite 9 of the 15 precursors didn't decompose below 650 °C. Most of the processes that grew the metal burn the ligands of Ru, Rh or Ir, and none confirms the model's growth from a chloride, or of a silicide or an aluminide.", "The model also missed our pass mark on published processes for Co, Cu, Ni, Pt, W and four nitrides, with no silicide or aluminide among them. They were listed beforehand, but the model was then changed after runs on closely related cycles, and a few weren't calculated. In rev-vdW-DF2 it grew the metal in 13 of 15 that did (7 if every adsorbate crowds every other, and 4 in RPBE), though two of those were only a Cu precursor's own decomposition. The count stayed at 13 until more of nitrogen's steps were added, which made it 14, but that came after these results had been seen, so the gain is no test. It grew the metal in just 2 of 12 more that had been set aside as poorer tests. It grew a conducting nitride in 2 of 10 that did, and only from 450 °C. Of 28 that gave an oxide, another nitride or nothing, it wrongly grew the conductor in 11 (4 with that crowding), and nothing in 14. With O₂ or O₃ as the only co-reactant, all 12 processes of Co, Cu, Ni and W really gave oxides, but it gave the metal in 7. It was off by a mean 122 K (23% of the absolute temperature; +89 K with its sign) in 11 lowest reported temperatures of growth, most of all on the nitrides, against 79 K for guessing their median. In 11 temperatures of decomposition, many only bounds and none on Cu or Ni, it was off by 264 K (51%; +264 K), or 135 K (26%; +84 K) with graphite, against 66 K. Those figures count as 650 °C the 2 that didn't grow below that, and the 7 that didn't decompose (1 with graphite).", "Against the tabulated enthalpies of 26 whole reactions of 12 precursors (halides, carbonyls and RuO₄), for each molecule of precursor, the mean absolute error was 1.57 eV (47% of the mean size) in rev-vdW-DF2, 1.59 (47%) in r²SCAN+rVV10, 1.94 (57%) in optB88-vdW and 1.76 (52%) in RPBE. Every one was too far uphill in every method, so the methods' spread doesn't show this error. VASP repeated three of them in all but RPBE, and was a further 0.05 to 0.36 eV uphill (2% to 13% of the error). In rev-vdW-DF2, 93 differences between them of over 0.3 eV (5.1 on average) were 15% off, and 95% had the right sign. So rev-vdW-DF2 missed our pass mark (0.5 eV and 15%). For 3 that burn two precursors' ligands, the mean absolute error was 5.53 eV (8.9% of the mean size) in rev-vdW-DF2, 4.46 (7.1%) in r²SCAN+rVV10, 5.67 (9.1%) in optB88-vdW and 4.88 (7.8%) in RPBE. So rev-vdW-DF2 missed our pass mark (the same).", "Against 15 barriers of small molecules on Ru, Rh, Ir and NiAl, derived from measurements (three are those of functionals that match molecular beams, one of them RPBE), the mean absolute error was 0.41 eV (46% of the mean size) in rev-vdW-DF2, 0.50 (55%) in r²SCAN+rVV10, 0.35 (39%) in optB88-vdW and 0.16 (18%) in RPBE. On average rev-vdW-DF2 put the 7 from the gas 0.56 eV (77%) too low, the 5 splittings on the surface 0.29 eV (31%) too low and the 3 recombinations 0.28 eV (22%) too high. In rev-vdW-DF2, 29 differences between them of over 0.2 eV (0.87 on average) were 58% off, and 86% had the right sign. So rev-vdW-DF2 missed our pass mark (0.2 eV and 25%, with differences under 50% off and 85% right in sign). RPBE met it. Trends between faces are barely tested. No measured case had a halogen, a precursor or a large ligand, or was on Mo or a silicide.", "Against 9 binding energies of H, O and small molecules on Ru, Rh and Ir, derived from measurements, the mean absolute error was 0.33 eV (29% of the mean size) in rev-vdW-DF2, 0.49 (43%) in r²SCAN+rVV10, 0.33 (29%) in optB88-vdW and 0.29 (25%) in RPBE. In rev-vdW-DF2, all of them were too strong. RPBE's error is mostly that of NH₃ and two alkanes, which it binds too weakly or not at all. In rev-vdW-DF2, 7 differences between them of over 0.2 eV (0.61 on average) were 25% off, and 100% had the right sign. So rev-vdW-DF2 missed our pass mark (0.2 eV and 25%, with differences under 50% off and 85% right in sign). Trends between faces are barely tested. No measured case had a halogen, a precursor or a large ligand, or was on Mo or a compound."], "this_network": {"fragments": 41, "steps": {"with a saddle": 58, "with no saddle on their lowest proposed path": 2}, "layers": 14}, "how_steps_are_given": "Each functional's list is the reaction energy and the barrier (electronic, in eV), and log10 of the rate constant per second at 200, 300 and 400 °C. All are for the bare face, and count from reactants that lie apart, so crowding changes them. A rate is the constant times each reactant's coverage, and a landing's is for one site at its dose's pressure. The bonds and the prefactor are rev-vdW-DF2's, and the prefactor goes with the electronic barrier at 300 °C. The lists of fastest steps rank only scissions, chosen transfers and desorption, and not additions or most other reverse steps, which may be faster.", "cycle": {"simulation": "rev-vdW-DF2's at 50 °C", "outcome": "unlimited growth, off the film's composition, with solid SiO2 favoured; a dose converts or removes nearly all of the main solid within reach, so the amounts may depend on that assumed depth", "its last cycle's balance for each Ni atom, to two figures, without traces but with side reactions, which an endless supply of gas can make huge": "Ni(CO)4(g) + 2 SiH4(g) → 0.99 NiSi2(s) + 4 CO(g) + 4 H2(g)", "route": "One closed route along that cycle's net flows, for one unit of NiSi2. Others run beside it, so its net reaction needn't be the balance.", "net": {"reaction": "Ni(CO)4(g) + 2 SiH4(g) → NiSi2(s) + 4 CO(g) + 4 H2(g)", "electronic energy, and free energy at 200, 300 and 400 °C with each gas at 1 bar, in eV": {"rev-vdW-DF2": [1.41, -1.78, -2.38, -2.99], "r²SCAN+rVV10": [1.53, -1.66, -2.26, -2.87], "optB88-vdW": [1.64, -1.55, -2.15, -2.76], "RPBE": [1.7, -1.5, -2.1, -2.7]}, "agreement": "The functionals agree on the sign at 300 °C, where they differ by up to 0.28 eV, or 13% of its mean size.", "by_other_methods": {"about": "Enthalpy at 298 K, partly from measurement. The gases and the solid's free atoms are in each method, in Gaussians, with rev-vdW-DF2's vibrations. The atoms condense by their elements' measured enthalpies of sublimation (CRC Handbook, 2000), and a compound forms from its elements in rev-vdW-DF2. It has no spin–orbit coupling, whose lowering of a heavy atom would put deposition further downhill. No rate or simulation uses it. Against the tabulated enthalpies of 12 reductions of gaseous halides and oxides by H₂, the mean absolute error was 0.46 eV (20% of the mean size) in ωB97M-V, 0.55 (23%) in ωB97M(2) and 0.35 (15%) in CCSD(T). So ωB97M-V missed our pass mark (0.5 eV and 15%). On the 26 reactions by which the slabs' methods were checked, the mean absolute error was 0.72 eV (21% of the mean size) in ωB97M-V, 0.85 (25%) in ωB97M(2) and 0.32 (9.4%) in CCSD(T). On the 3 that burn ligands, the mean absolute error was 1.68 eV (2.7% of the mean size) in ωB97M-V, 1.68 (2.7%) in ωB97M(2) and 0.32 (2.1%) in CCSD(T) (on the 1 that gave a value). No scored case had Rh or Ir. The double hybrid ωB97M(2) can break down on Ni and Co complexes: it gives 4.0 eV for Ni(CO)4 → Ni + 4 CO, over twice CCSD(T)'s 1.9. No scored case had Co.", "enthalpy_at_25_°C_eV": {"CCSD(T)": 0.23, "ωB97M-V": -0.6, "ωB97M(2)": 2.59}}}, "doses": [{"dose": "Ni(CO)4", "sum": "1/3 NiSi2(s) + Ni(CO)4(g) → 2/3 Ni2Si(s) + 4 CO(g)", "steps": [{"step": "Ni(CO)4(g) → Ni(CO)4*", "rev-vdW-DF2": [-1.56, 0.0, 3.8, 3.7, 3.7], "r²SCAN+rVV10": [-1.94, 0.0, 3.8, 3.7, 3.7], "optB88-vdW": [-1.48, 0.0, 3.8, 3.7, 3.7], "RPBE": [0.01, 0.01, -2.1, -2.0, -1.8]}, {"step": "Ni(CO)4* → Ni(CO)3* + CO*, with no saddle by assumption", "note": "Many starts of Ni(CO)4* fell apart as they relaxed on the learned potential PET-MAD, so the simulation lets it split and rejoin with no saddle, beside any path that has one. DFT didn't test that.", "reaction_energy_eV": {"rev-vdW-DF2": -0.8, "r²SCAN+rVV10": -0.78, "optB88-vdW": -0.82, "RPBE": -1.05}}, {"step": "Ni(CO)3* → Ni(CO)2* + CO*", "rev-vdW-DF2": [-0.35, 0.14, 11.5, 11.8, 12.0], "r²SCAN+rVV10": [-0.36, 0.15, 11.4, 11.7, 11.9], "optB88-vdW": [-0.33, 0.1, 11.9, 12.1, 12.3], "RPBE": [-0.43, 0.11, 11.8, 12.1, 12.2], "bonds_at_the_saddle": "Ni–C 3.15 Å", "log10_prefactor": 13.0}, {"step": "Ni(CO)2* → Ni(CO)* + CO*", "rev-vdW-DF2": [-0.26, 0.04, 12.2, 12.3, 12.3], "r²SCAN+rVV10": [-0.32, 0.01, 12.5, 12.5, 12.5], "optB88-vdW": [-0.27, 0.04, 12.2, 12.3, 12.3], "RPBE": [-0.29, 0.02, 12.4, 12.4, 12.5], "bonds_at_the_saddle": "Ni–C 2.40 Å", "log10_prefactor": 12.6}, {"step": "Ni(CO)* → Ni* + CO*", "note": "Its lowest proposed path had no saddle. Any further barrier is the height of a pose on that path over the lowest one.", "rev-vdW-DF2": [0.46, 0.49, 7.9, 8.9, 9.6], "r²SCAN+rVV10": [0.52, 0.54, 7.4, 8.5, 9.2], "optB88-vdW": [0.45, 0.49, 7.9, 8.9, 9.6], "RPBE": [0.49, 0.49, 7.8, 8.7, 9.4], "log10_prefactor": 13.2}, {"step": "CO* → CO(g)", "times": "4", "rev-vdW-DF2": [1.24, 1.24, 3.1, 5.3, 6.7], "r²SCAN+rVV10": [1.35, 1.35, 1.9, 4.3, 5.9], "optB88-vdW": [1.2, 1.2, 3.5, 5.5, 7.0], "RPBE": [0.86, 0.86, 7.1, 8.5, 9.5], "log10_prefactor": 16.1}, {"step": "Ni* → Ni(s)", "reaction_energy_eV": {"rev-vdW-DF2": 0.43, "r²SCAN+rVV10": 0.46, "optB88-vdW": 0.39, "RPBE": 0.47}}, {"step": "NiSi2(s) → NiSi(s) + Si*", "times": "4/3", "reaction_energy_eV": {"rev-vdW-DF2": -0.27, "r²SCAN+rVV10": -0.21, "optB88-vdW": -0.26, "RPBE": -0.25}}, {"step": "2 NiSi(s) → Ni2Si(s) + Si*", "times": "2/3", "reaction_energy_eV": {"rev-vdW-DF2": 0.1, "r²SCAN+rVV10": 0.01, "optB88-vdW": 0.14, "RPBE": 0.05}}, {"step": "1/2 Ni(s) + Si* → 1/2 NiSi2(s)", "times": "2", "reaction_energy_eV": {"rev-vdW-DF2": -0.22, "r²SCAN+rVV10": -0.22, "optB88-vdW": -0.22, "RPBE": -0.21}}]}, {"dose": "SiH4", "sum": "2/3 Ni2Si(s) + 2 SiH4(g) → 4/3 NiSi2(s) + 4 H2(g)", "steps": [{"step": "SiH4(g) → SiH4*", "times": "2", "rev-vdW-DF2": [-0.81, 0.0, 5.2, 5.1, 5.1], "r²SCAN+rVV10": [-0.99, 0.0, 5.2, 5.1, 5.1], "optB88-vdW": [-0.69, 0.0, 5.2, 5.1, 5.1], "RPBE": [-0.23, 0.0, 4.2, 3.9, 3.8]}, {"step": "SiH4* → SiH3* + H*", "times": "2", "rev-vdW-DF2": [-0.53, 0.13, 12.1, 12.3, 12.4], "r²SCAN+rVV10": [-0.65, 0.18, 11.6, 11.9, 12.1], "optB88-vdW": [-0.56, 0.14, 12.0, 12.2, 12.4], "RPBE": [-0.51, 0.16, 11.8, 12.0, 12.2], "bonds_at_the_saddle": "Si–H 2.22 Å", "log10_prefactor": 13.5}, {"step": "SiH3* → SiH2* + H*", "times": "2", "rev-vdW-DF2": [-0.71, 8.7, 9.4, 9.8], "r²SCAN+rVV10": [-0.95, 0.38, 9.1, 9.7, 10.1], "optB88-vdW": [-0.67, 0.48, 8.0, 8.8, 9.3], "RPBE": [-0.66, 0.47, 8.0, 8.8, 9.4], "bonds_at_the_saddle": "Si–H 2.10 Å", "log10_prefactor": 13.0}, {"step": "SiH2* → SiH* + H*", "times": "2", "rev-vdW-DF2": [-0.16, 0.15, 11.5, 11.7, 11.9], "r²SCAN+rVV10": [-0.13, 0.18, 11.1, 11.4, 11.6], "optB88-vdW": [-0.15, 0.17, 11.3, 11.5, 11.7], "RPBE": [-0.17, 0.16, 11.4, 11.6, 11.8], "bonds_at_the_saddle": "Si–H 1.89 Å", "log10_prefactor": 13.0}, {"step": "SiH* → Si* + H*", "times": "2", "rev-vdW-DF2": [-0.1, 0.12, 11.7, 11.8, 12.0], "r²SCAN+rVV10": [-0.2, 0.1, 11.9, 12.0, 12.1], "optB88-vdW": [-0.05, 0.16, 11.3, 11.5, 11.7], "RPBE": [-0.04, 0.22, 10.6, 10.9, 11.2], "bonds_at_the_saddle": "Si–H 1.96 Å", "log10_prefactor": 12.9}, {"step": "1/3 Ni2Si(s) + Si* → 2/3 NiSi2(s)", "times": "2", "reaction_energy_eV": {"rev-vdW-DF2": 0.15, "r²SCAN+rVV10": 0.14, "optB88-vdW": 0.12, "RPBE": 0.15}}, {"step": "2 H* → H2*", "times": "4", "rev-vdW-DF2": [0.8, 1.15, 1.7, 3.8, 5.2], "r²SCAN+rVV10": [1.01, 1.35, -0.4, 2.0, 3.7], "optB88-vdW": [0.84, 1.24, 0.8, 3.0, 4.6], "RPBE": [0.77, 1.17, 1.5, 3.6, 5.1], "bonds_at_the_saddle": "H–H 1.38 Å", "log10_prefactor": 13.9}, {"step": "H2* → H2(g)", "times": "4", "rev-vdW-DF2": [0.1, 0.1, 13.0, 13.1, 13.1], "r²SCAN+rVV10": [0.2, 0.2, 13.0, 13.1, 13.1], "optB88-vdW": [0.05, 0.05, 13.0, 13.1, 13.1], "RPBE": [-0.11, 0.0, 13.0, 13.1, 13.1], "log10_prefactor": 13.9}]}]}, "competing_reactions": {"fastest_steps_of_each_reactant_and_ligand": {"Ni(CO)4*": [{"step": "Ni(CO)4* → Ni(CO)3* + CO*, with no saddle by assumption", "values": "as above"}, {"step": "Ni(CO)4* → Ni(CO)3* + CO*", "rev-vdW-DF2": [-0.8, 0.24, 10.1, 10.6, 10.9], "r²SCAN+rVV10": [-0.78, 0.27, 9.8, 10.3, 10.7], "optB88-vdW": [-0.82, 0.2, 10.5, 10.9, 11.2], "RPBE": [-1.05, 0.18, 10.7, 11.1, 11.3], "bonds_at_the_saddle": "Ni–C 2.12 Å", "log10_prefactor": 12.7}, {"step": "Ni(CO)4* → Ni(CO)4(g)", "rev-vdW-DF2": [1.56, 1.56, 2.1, 4.9, 6.9], "r²SCAN+rVV10": [1.94, 1.94, -2.0, 1.6, 4.1], "optB88-vdW": [1.48, 1.48, 3.0, 5.7, 7.5], "RPBE": [-0.01, 0.0, 13.0, 13.1, 13.1], "log10_prefactor": 18.7}], "SiH4*": [{"step": "SiH4* → SiH3* + H*", "values": "as above"}, {"step": "SiH4* → SiH4(g)", "rev-vdW-DF2": [0.81, 0.81, 7.8, 9.2, 10.1], "r²SCAN+rVV10": [0.99, 0.99, 5.8, 7.6, 8.8], "optB88-vdW": [0.69, 0.69, 9.0, 10.2, 11.0], "RPBE": [0.23, 0.23, 13.0, 13.1, 13.1], "log10_prefactor": 16.2}], "CO*": [{"step": "CO* → CO(g)", "values": "as above"}, {"step": "CO* → C* + O*", "rev-vdW-DF2": [-0.96, 1.16, 0.0, 2.1, 3.5], "r²SCAN+rVV10": [-1.22, 1.08, 0.9, 2.8, 4.2], "optB88-vdW": [-1.0, 1.17, -0.1, 2.0, 3.4], "RPBE": [-0.62, 1.45, -3.1, -0.5, 1.3], "bonds_at_the_saddle": "C–O 2.09 Å", "log10_prefactor": 12.3}]}, "the_precursor_alone": {"about": "One dose and purge of the precursor on the clean face at 400 °C, in rev-vdW-DF2's simulation.", "gases_given_off_less_taken_up_per_nm2": {"CO(g)": 58000, "Ni(CO)4(g)": -14000}, "left_on_each_nm2": {"Ni*": 7.0}, "one_of_its_routes": "Ni(CO)4(g) → Ni(s) + 4 CO(g)", "steps": [{"step": "Ni(CO)4(g) → Ni(CO)4*", "values": "as above"}, {"step": "Ni(CO)4* → Ni(CO)3* + CO*, with no saddle by assumption", "values": "as above"}, {"step": "Ni(CO)3* → Ni(CO)2* + CO*", "values": "as above"}, {"step": "Ni(CO)2* → Ni(CO)* + CO*", "values": "as above"}, {"step": "Ni(CO)* → Ni* + CO*", "values": "as above"}, {"step": "CO* → CO(g)", "times": "4", "values": "as above"}, {"step": "Ni* → Ni(s)", "values": "as above"}]}, "by_thermodynamics": {"about": "Each reactant's most favourable overall reaction by itself or with the film, whatever its rate, among the calculated solids and this network's gases, by rev-vdW-DF2's free energy at 300 °C.", "Ni(CO)4": {"reaction": "13 NiSi(s) + Ni(CO)4(g) → 7 Ni2Si(s) + 2 SiO2(s) + 4 SiC(s)", "electronic energy, and free energy at 200, 300 and 400 °C with each gas at 1 bar, in eV": {"rev-vdW-DF2": [-12.35, -10.61, -10.28, -9.92], "r²SCAN+rVV10": [-14.28, -12.54, -12.2, -11.85], "optB88-vdW": [-12.99, -11.25, -10.92, -10.56], "RPBE": [-9.43, -7.69, -7.36, -7.01]}, "agreement": "The functionals agree on the sign at 300 °C, where they differ by up to 4.84 eV, or 47% of its mean size."}, "SiH4": {"reaction": "NiSi(s) + SiH4(g) → NiSi2(s) + 2 H2(g)", "electronic energy, and free energy at 200, 300 and 400 °C with each gas at 1 bar, in eV": {"rev-vdW-DF2": [-0.23, -0.75, -0.85, -0.95], "r²SCAN+rVV10": [-0.29, -0.81, -0.91, -1.01], "optB88-vdW": [-0.08, -0.61, -0.7, -0.8], "RPBE": [-0.02, -0.54, -0.64, -0.74]}, "agreement": "The functionals agree on the sign at 300 °C, where they differ by up to 0.27 eV, or 35% of its mean size."}}, "decomposition_in_the_gas": {"method": "Single points in Gaussian bases in our DFT code, on PBE0-D3(BJ) structures, for the single steps that a search with the learned potential OrbMol-v2 found likeliest. Saddles have transition-state theory's rates, and bonds that break without one a ceiling, from rejoining at every collision. The rates are for 10 Pa of the vapour in 100 Pa of N2, and are forward ones alone, so less is lost where the products rejoin. Surfaces, chains and routes of several steps aren't counted, and can be far faster. Against 5 measured rates of silanes' and aluminium alkyls' eliminations at high pressure, the rates were off by a mean factor of 18.1 in ωB97M-V, 19.8 in PBE0-D3(BJ) and 86.0 in r²SCAN-D4. As free-energy barriers, in ωB97M-V, 8 differences between them of over 0.2 eV (0.68 on average) were 29% off, and 100% had the right sign. So ωB97M-V missed our pass mark (tenfold, with differences under 50% off and 85% right in sign). No transition metal's rate was checked, nor the slowing at low pressure. These rates aren't in the simulation.", "Ni(CO)4": {"fastest_at_400_°C": "Ni(CO)4 → Ni(CO)3 + CO", "doubts": ["Some of these results are doubtful; see the notes after them."], "log10 of a ceiling on the calculated channels' forward rate per second at 200, 300 and 400 °C": {"ωB97M-V": [4.4, 5.4, 6.0], "PBE0-D3(BJ)": [3.4, 4.7, 5.5], "r²SCAN-D4": [1.8, 3.6, 4.7], "ωB97M(2)": [0.3, 2.5, 3.9], "CCSD(T)": [2.6, 4.2, 5.1]}, "notes_on_the_results": {"doubts": ["ωB97M-V's energy of Ni(CO)4 → Ni(CO)3 + CO is 29 kJ/mol below CCSD(T)'s 131 (both electronic), so the main value is unsure."]}}, "SiH4": {"fastest_at_400_°C": "SiH4 → SiH2 + H2", "doubts": ["This molecule is one of the check's. At 837 °C and high pressure, ωB97M-V's rate for single molecules is 7.4 times too slow."], "log10 of the calculated channels' forward rate per second at 200, 300 and 400 °C": {"ωB97M-V": [-13.9, -9.4, -6.3], "PBE0-D3(BJ)": [-14.8, -10.2, -6.9], "r²SCAN-D4": [-15.2, -10.5, -7.2], "ωB97M(2)": [-14.9, -10.2, -7.0], "CCSD(T)": [-14.4, -9.8, -6.7]}}}}, "simulated_growth": {"about": "Simulated every 25 °C. Growth is the metal's atoms a nm² in the last cycle, and counts from 0.15. It's unlimited, as in chemical vapour deposition, if it's over 30 or if a dose of the precursor by itself still deposits over a quarter as much after 200 to 1,900 s of it, on the shared steps, which lack any traps or routes that this cycle's add. That deposit may then still be changing, by tenfold or more. What one reactant deposits otherwise is named at about that share, and etching is a net loss of the metal. Such rates assume an endless supply of gas. Self-limited growth needn't be saturated, since the cycle may clear the residues that stop a reactant by itself. A window is where growth is self-limited, the metal's share of the deposit is within 9 at.% of the film's, the precursor doesn't go on depositing with its residues, and no foreign solid is named. One is named only if it's favoured at the end of every dose (in unlimited growth, of the precursor's), among the elements and the incomplete set of compounds, nearly all binary, that were calculated. The face also has to hold over one atom a nm² of each of its foreign elements, even if only in whole ligands, so a solid may be favoured within a window too. Of several, the one that gains most for each of its atoms is named, though another may be more stable. All four functionals put every checked deposition from a halide, a carbonyl or RuO4 too far uphill, by about half of its enthalpy's mean size, so a lack of growth, or etching, may be false even where they agree.", "doubt": "Any metal from the precursor by itself grows at this compound face's rates, though it would soon cover the face, so such growth may be false. The precursor's carbon has no sink in the model's main runs, so any that stays shuts the face, and limits the growth by assumption. A lack of deposition by the precursor alone, or a window's upper end, is therefore no sign that it's stable. In the other limit, if its carbon can also become graphite with no barrier, which may be too easy, the precursor alone first goes on depositing at 50 °C in rev-vdW-DF2. Only bare C atoms and chains become graphite, so any other fragments can jam the face, and delay that by over 100 K. In rev-vdW-DF2 at 50 to 175 °C a dose converts or removes nearly all of the main solid in the one layer within reach, so with a deeper reach it might go on. Near or below the simulated amounts of Ni* and O*, DFT's layers rebuild the face or react, so their saturation is unsure, and a real face may go on reacting.", "rev-vdW-DF2": {"outcomes": {"50 °C": "unlimited growth, off the film's composition, with solid SiO2 favoured; a dose converts or removes nearly all of the main solid within reach, so the amounts may depend on that assumed depth", "75 to 150 °C": "unlimited growth, off the film's composition, with solid C favoured; a dose converts or removes nearly all of the main solid within reach, so the amounts may depend on that assumed depth", "175 °C": "unlimited growth, off the film's composition, with solid SiO2 favoured; a dose converts or removes nearly all of the main solid within reach, so the amounts may depend on that assumed depth", "200 to 250 °C": "unlimited growth, off the film's composition, with solid SiO2 favoured", "275 to 425 °C": "unlimited growth, off the film's composition, with solid C favoured", "450 °C": "unlimited growth, off the film's composition, with solid C favoured; a dose converts or removes nearly all of the main solid within reach, so the amounts may depend on that assumed depth", "475 to 650 °C": "unlimited growth, off the film's composition, with solid C favoured; a dose converts or removes nearly all of the main solid within reach, so the amounts may depend on that assumed depth; the precursor by itself deposits more if its residues can form Ni3C (which is unstable to its elements at 300 °C, and so stands for an impure film)"}, "°C": [100, 150, 200, 250, 300, 350, 400], "Ni in a cycle": [63, 83, 120, 260, 1200, 4400, 14000], "Si in a cycle": [130, 170, 230, 520, 2500, 8800, 28000], "Ni from the precursor alone, with no sink for its carbon": [12, 42, 150, 520, 1800, 5300, 14000], "Ni from the precursor alone, if its residues can form solids, and its carbon graphite, with no barrier": [12, 42, 150, 520, 1800, 5300, 14000], "still_changing_in_the_last_cycle": "200 to 225 °C", "C left in broken ligands by its first dose": [0, 0, 0, 0, 0, 0, 0.013]}, "r²SCAN+rVV10": {"outcomes": {"50 °C": "self-limited growth, with solid SiO2 favoured; a dose converts or removes nearly all of the main solid within reach, so the amounts may depend on that assumed depth", "75 °C": "unlimited growth, off the film's composition, with solid SiO2 favoured; a dose converts or removes nearly all of the main solid within reach, so the amounts may depend on that assumed depth", "100 to 125 °C": "unlimited growth, off the film's composition, with solid C favoured; a dose converts or removes nearly all of the main solid within reach, so the amounts may depend on that assumed depth", "150 to 200 °C": "unlimited growth, off the film's composition, with solid C favoured", "225 to 300 °C": "unlimited growth, off the film's composition, with solid SiO2 favoured", "325 to 425 °C": "unlimited growth, off the film's composition, with solid C favoured", "450 to 475 °C": "unlimited growth, off the film's composition, with solid C favoured; the precursor by itself deposits more if its residues can form Ni3C (which is unstable to its elements at 300 °C, and so stands for an impure film)", "500 to 650 °C": "unlimited growth, off the film's composition, with solid C favoured; a dose converts or removes nearly all of the main solid within reach, so the amounts may depend on that assumed depth; the precursor by itself deposits more if its residues can form Ni3C (which is unstable to its elements at 300 °C, and so stands for an impure film)"}, "°C": [100, 150, 200, 250, 300, 350, 400], "Ni in a cycle": [46, 78, 120, 170, 420, 4300, 12000], "Si in a cycle": [91, 160, 230, 330, 840, 8700, 25000], "Ni from the precursor alone, with no sink for its carbon": [5.7, 89, 300, 890, 2600, 6800, 16000], "Ni from the precursor alone, if its residues can form solids, and its carbon graphite, with no barrier": [5.7, 89, 300, 890, 2600, 6800, 17000], "still_changing_in_the_last_cycle": "225 °C", "C left in broken ligands by its first dose": [0, 0, 0, 0, 0, 0, 0.027]}, "optB88-vdW": {"outcomes": {"50 °C": "unlimited growth, with solid SiO2 favoured; a dose converts or removes nearly all of the main solid within reach, so the amounts may depend on that assumed depth", "75 °C": "unlimited growth, with solid C favoured; a dose converts or removes nearly all of the main solid within reach, so the amounts may depend on that assumed depth", "100 to 150 °C": "unlimited growth, off the film's composition, with solid C favoured; a dose converts or removes nearly all of the main solid within reach, so the amounts may depend on that assumed depth", "175 to 400 °C": "unlimited growth, off the film's composition, with solid C favoured", "425 °C": "unlimited growth, off the film's composition, with solid C favoured; a dose converts or removes nearly all of the main solid within reach, so the amounts may depend on that assumed depth", "450 to 650 °C": "unlimited growth, off the film's composition, with solid C favoured; a dose converts or removes nearly all of the main solid within reach, so the amounts may depend on that assumed depth; the precursor by itself deposits more if its residues can form Ni3C (which is unstable to its elements at 300 °C, and so stands for an impure film)"}, "°C": [100, 150, 200, 250, 300, 350, 400], "Ni in a cycle": [55, 74, 150, 470, 2000, 7300, 20000], "Si in a cycle": [91, 150, 300, 940, 4000, 15000, 41000], "Ni from the precursor alone, with no sink for its carbon": [15, 52, 200, 730, 2500, 7600, 20000], "Ni from the precursor alone, if its residues can form solids, and its carbon graphite, with no barrier": [15, 52, 200, 730, 2500, 7700, 21000], "still_changing_in_the_last_cycle": "200 to 250 °C", "C left in broken ligands by its first dose": [0, 0, 0, 0, 0, 0, 0.0096]}, "RPBE": {"outcomes": {"50 to 250 °C": "no growth of NiSi", "275 to 650 °C": "unlimited growth, off the film's composition"}, "°C": [100, 150, 200, 250, 300, 350, 400], "Ni in a cycle": [0.096, 0.11, 0.12, 0.14, 0.16, 0.19, 0.22], "Si in a cycle": [0.19, 0.21, 0.24, 0.28, 0.33, 0.37, 0.44], "Ni from the precursor alone, with no sink for its carbon": [0, 0.0083, 0.036, 0.078, 0.14, 0.18, 0.22], "Ni from the precursor alone, if its residues can form solids, and its carbon graphite, with no barrier": [0, 0.0083, 0.036, 0.078, 0.14, 0.18, 0.22], "C left in broken ligands by its first dose": [0, 0, 0, 0, 0, 0, 0], "at_250_°C_where_the_cycles_give_no_growth": {"left_on_each_nm2": {"Si*": 14}, "most_limiting_step": "Ni(CO)4(g) → Ni(CO)4*, in the dose and purge of Ni(CO)4. Its barrier on the bare face is 0.01 eV. Made ten times faster both ways, it raises the growth a few cycles later from 0.14 to 0.26, the most of 10 tried that pile up no residue. Over the last 20 of 200 more cycles the mean growth is 0.26 with that haste, and 0.14 without."}}, "rev-vdW-DF2, if every adsorbate crowds every other": {"50 °C": "self-limited growth, with solid SiO2 favoured", "75 °C": "self-limited growth, with solid SiO2 favoured; a dose converts or removes nearly all of the main solid within reach, so the amounts may depend on that assumed depth", "100 °C": "unlimited growth, with solid C favoured; a dose converts or removes nearly all of the main solid within reach, so the amounts may depend on that assumed depth", "125 to 200 °C": "unlimited growth, off the film's composition, with solid C favoured; a dose converts or removes nearly all of the main solid within reach, so the amounts may depend on that assumed depth", "225 to 650 °C": "no growth of NiSi"}}, "one_simulated_cycle": {"about": "Cycle 100 of rev-vdW-DF2's simulation at 50 °C, on each nm². Only the largest amounts are given.", "doses": [{"dose": "Ni(CO)4", "gases_given_off_less_taken_up": {"CO(g)": 170, "Ni(CO)4(g)": -42, "H2(g)": 2.2}, "left_after_its_purge": {"H*": 7.0, "HCHO*": 6.8, "Ni*": 6.1, "CH2*": 0.13, "O*": 0.072}, "change_in_solids": {"Ni2Si(s)": 18, "NiSi2(s)": -5.0, "Ni31Si12(s)": 0.14, "Ni3Si(s)": 0.048, "NiSi(s)": -0.033}}, {"dose": "SiH4", "gases_given_off_less_taken_up": {"H2(g)": 160, "SiH4(g)": -83, "CO(g)": 0.039}, "left_after_its_purge": {"H*": 7.0, "HCHO*": 6.8, "Si*": 5.4, "SiH*": 4.2, "CH2*": 0.13, "O*": 0.072}, "change_in_solids": {"NiSi2(s)": 46, "Ni2Si(s)": -18, "NiSi(s)": 0.31, "Ni31Si12(s)": -0.14, "Ni3Si(s)": -0.048}}], "atoms_still_piling_up_in_each_cycle": {"H": 0.029}}, "simulated_window_up_to_400_°C": {"rev-vdW-DF2": "none", "r²SCAN+rVV10": "none", "optB88-vdW": "none", "RPBE": "none", "agreement": "No functional has one.", "rev-vdW-DF2, if every adsorbate crowds every other": "none", "self-limited growth, without the window's other conditions": {"rev-vdW-DF2": "none", "r²SCAN+rVV10": "50 °C", "optB88-vdW": "none", "RPBE": "none"}}}